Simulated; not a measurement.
{"formula": "NaBa3Os2O9", "space_group": "P6_3/mmc", "property": "magnetic moments under pressure", "method": {"name": "r²SCAN, from cells of slightly less and more volume with the shape and atoms relaxed, at 0 K", "program": "dft", "known_error": "In our tests of r²SCAN on three strongly magnetic metals, the net moment's fall with pressure was within 12% of the measured one in two of them, but three times too small in YFe₂, and in 29 crystals whose d ln m/d ln V was 1 or more, another meta-GGA found no magnetic order in half, and typically differed by a factor of two in the rest."}, "notes": ["The values leave out spin–orbit coupling.", "The remaining notes are on the crystal's structure and ground state.", "A real form can lie above another if it is made at high pressure or temperature. DFT can also misrank two forms, as r²SCAN puts rutile above anatase, and hcp Co above bcc.", "Without a U, r²SCAN can turn an insulating oxide or halide with moments into a metal.", "The magnetic orders were compared without spin–orbit coupling, which is strong on Os, and can change which is lowest.", "r²SCAN can give a metal moments that are too large, or that the real one lacks, and can choose the wrong order."], "caution": "The crystal's structure or ground state is in some doubt; see the notes after the results.", "structure": {"cell": {"a": 5.9, "c": 14.281}, "sites": [["Na", "2a", 0, 0, 0], ["Ba", "2b", 0, 0, 0.25], ["Ba", "4f", "1/3", "2/3", 0.0883], ["Os", "4f", "1/3", "2/3", 0.6624], ["O", "6h", 0.5082, 0.0164, 0.25], ["O", "12k", 0.18, 0.36, 0.5913]], "relaxed_in": "r²SCAN", "starting_structure": "a measured one from the Crystallography Open Database"}, "values": {"log_moment_slope_with_log_volume": 0.06, "hydrostatic_bulk_modulus_GPa": 93.6}, "ground_state": {"method": "r²SCAN", "program": "dft", "energy_above_hull_meV_per_atom": 14, "magnetic_order": "ferromagnetic"}, "notes_on_the_results": {"notes": ["With 2% less and more volume (steps of 0.02 in ln V), and the shape and atoms relaxed, in the same magnetic order, the pressure changes by +1.97 and −1.78 GPa, which is a bulk modulus of 93.6 GPa. Each 1% of volume changes a by 0.35% and c by 0.30%.", "The integral of the spin density's size, which is 0.21 μB per atom, changes by −0.12% when squeezed and by +0.11% when stretched, so d ln m/d ln V is 0.06. The net moment doesn't change.", "The remaining notes are on the crystal's structure and ground state.", "The crystal lies 14 meV per atom above another structure of this formula, one from Alexandria in space group P-3m1.", "The Os ions lie on a symmetry axis and, by a rough count from the net moment, may have their d level partly filled. Uniform strains that split it led to no clearly lower state, but no run started from a Jahn–Teller distortion that alternates from ion to ion. So r²SCAN could have missed a gap that needs such a distortion, or an order of the orbitals or charges.", "The ground state's Fermi level lies about 0.3 eV below a gap of about 0.6 eV, with 2 holes between them for every 30 atoms.", "Spin–orbit coupling takes the ground state's density of states at the Fermi level from 0.31 to 0.38 per eV per atom."]}, "run_times": {"this_property": ["r²SCAN relaxation in a fixed cell, 5 runs (30 atoms, 324 k-points, spin-polarised): from 50 s (3 steps) to 92 s (6 steps) on 16 vCPUs (AMD EPYC), summing to 5.6 min."]}}